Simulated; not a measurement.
{"material": "amorphous As₄₂Se₅₈", "family": "selector and phase-change alloys", "design": {"base": "As", "second": "Se", "second_percent": 58, "third": null, "third_percent": 0, "fourth": null, "fourth_percent": 0}, "nominal_atomic_percent": {"As": 42.0, "Se": 58.0}, "method": "One cell of this glass, which learned potentials quenched from the melt and DFT then relaxed. One cell's values scatter about the glass's. The melts were cooled under a load, which was chosen to bring six trial glasses near their measured densities. So fast a quench leaves more disorder than a real glass has, and the composition may really crystallise or unmix. VASP then calculated the cells in r²SCAN+rVV10 at one k-point, without spin. A cell counts as relaxed if no force is over 0.15 eV/Å. A learned potential proposes how the ions follow a strain or a field, and directions in which it slides are pinned. That can leave one cell's modulus a fifth too high. The moduli are Voigt's averages, an upper bound. Neighbours are counted within 0.4 Å of the sum of their covalent radii but not across four-membered rings, and their means are over the atoms. The mean bond length averages each kind of bond's median. The formation energy is from the elements' crystals and molecules, whose runs had their own cutoff and k-meshes, with no correction. The electrons' responses are plain r²SCAN's. The spectrum is of independent electrons on a finer mesh, with the empty bands raised by HSE06's shift. Tauc's line is fitted where α is 100,000 to 400,000 per cm. The index is at 1550 nm, from that spectrum alone. The index leaves out the defects' absorption, below the Tauc gap or under 0.25 eV in r²SCAN. A nearly gapless cell's index can be a fifth from the others'.", "check_against_measurements": {"summary": "Against measurements on chalcogenide films and glasses, this method's mean error, and its root-mean-square error in a change, were: density 3% low and 4% (32 cases, and 1 with no value); Young's modulus 14% low and 20% (32 cases); index 7% high and 11% (18 cases); dielectric constant κ 4% high and 24% (8 cases, and 2 with no value); Tauc gap 22% low and 29% (27 cases). Over amorphous materials of all sorts, they were 1% high and 2% for 50 bond lengths, and 1% high and 13% for 53 coordination numbers. Between like materials the Tauc gap did no better than predicting no change. There were too few cases to judge dielectric constant κ. No formation energy or thermal conductivity was compared.", "properties": {"density": {"bar": "met", "least_change_taken_as_resolved": "10%"}, "Young's modulus": {"bar": "missed, with an error in a change of 20%, against a bar of 13% and 44% for predicting no change", "least_change_taken_as_resolved": "22%"}, "refractive index": {"bar": "missed, with an error in a change of 11%, against a bar of 3.5% and 22% for predicting no change", "least_change_taken_as_resolved": "13%"}, "mean bond length": {"bar": "missed, with an error in a change of 2.7% among films, against a bar of 2% and 22% for predicting no change", "least_change_taken_as_resolved": "4%"}, "mean coordination number": {"bar": "missed, with an error in a change of 13% (15% among films), against a bar of 10% and 69% for predicting no change", "least_change_taken_as_resolved": "17%"}}, "failed": {"Tauc gap, between like materials": "an error in a change of 29%, against a bar of 9% and 24% for predicting no change"}}, "atoms_in_the_cell": {"As": 42, "Se": 58}, "density_g_per_cm3": 4.439, "youngs_modulus_gpa": 16.73, "mean_coordination": 2.42, "mean_bond_length_angstrom": 2.425, "formation_energy_ev_per_atom": -0.048, "static_dielectric_constant": 9.806, "refractive_index": 2.807, "tauc_gap_ev": 1.619, "bulk_modulus_gpa": 14.452, "shear_modulus_gpa": 6.4, "electronic_dielectric_constant": 7.589, "hse06_gap_between_levels_at_gamma_ev": 1.957, "failures": [], "structure_from_the_learned_potential": {"cubic_cell_side_angstrom": 14.229, "positions_angstrom": {"As": [[8.571, 10.501, 2.628], [11.855, 1.987, 2.855], [2.979, 7.681, 4.05], [9.352, 7.64, 9.467], [4.566, 11.074, 6.8], [8.185, 5.833, 10.723], [5.63, 3.011, 12.766], [2.519, 0.295, 11.238], [8.179, 13.43, 9.611], [0.012, 11.916, 1.426], [9.236, 0.703, 6.444], [7.385, 8.31, 2.687], [0.383, 8.077, 0.417], [12.446, 6.395, 7.446], [12.872, 1.18, 6.456], [5.587, 4.24, 9.205], [2.984, 5.459, 11.708], [3.325, 10.353, 1.872], [2.122, 5.282, 6.29], [3.388, 0.196, 5.384], [1.467, 9.104, 11.111], [1.708, 10.972, 4.765], [6.635, 10.849, 8.167], [11.246, 12.856, 8.502], [5.467, 11.288, 13.733], [12.981, 5.337, 0.509], [6.575, 1.668, 4.476], [11.5, 4.836, 10.443], [2.774, 2.449, 8.121], [13.137, 13.714, 11.924], [7.426, 1.534, 0.781], [13.347, 1.49, 10.416], [10.903, 11.31, 0.004], [8.572, 9.604, 10.705], [11.182, 10.857, 5.457], [5.703, 8.655, 9.033], [0.835, 3.019, 2.341], [2.124, 8.949, 7.744], [9.944, 0.022, 12.882], [3.219, 0.058, 13.656], [9.702, 7.467, 5.473], [9.643, 7.366, 14.05]], "Se": [[7.472, 7.321, 7.989], [0.931, 12.708, 11.109], [0.711, 7.711, 9.29], [11.747, 12.102, 10.758], [3.731, 2.357, 14.117], [9.281, 5.311, 12.831], [3.062, 7.767, 12.389], [12.016, 2.914, 11.826], [2.631, 5.309, 3.926], [10.998, 10.544, 7.849], [13.72, 10.246, 13.952], [13.204, 3.848, 3.687], [10.912, 1.926, 7.666], [14.074, 10.376, 3.322], [13.397, 6.906, 12.904], [6.41, 8.732, 11.316], [10.811, 5.367, 5.964], [10.667, 9.709, 1.811], [4.974, 7.461, 5.392], [8.767, 12.513, 14.116], [10.255, 8.931, 12.317], [9.054, 6.671, 3.286], [3.811, 7.973, 1.811], [5.727, 3.498, 3.179], [9.725, 1.863, 0.186], [1.446, 13.357, 4.432], [8.296, 0.849, 11.368], [1.025, 4.572, 0.506], [1.037, 2.107, 11.745], [4.85, 3.259, 7.131], [9.392, 4.182, 9.448], [11.803, 8.576, 5.028], [5.141, 5.352, 12.787], [7.348, 7.987, 0.304], [13.611, 1.383, 1.29], [5.426, 13.583, 13.036], [6.031, 12.334, 9.949], [5.422, 9.726, 4.978], [13.428, 13.383, 7.646], [7.483, 0.2, 2.806], [13.146, 7.147, 2.103], [5.245, 12.873, 5.375], [2.869, 0.079, 7.725], [11.948, 0.16, 4.499], [5.422, 11.514, 1.919], [13.105, 4.4, 8.662], [7.444, 0.882, 8.071], [3.06, 10.839, 13.734], [4.995, 2.292, 10.536], [3.64, 5.664, 9.378], [0.498, 10.461, 6.809], [8.572, 2.708, 5.293], [2.913, 10.334, 9.597], [1.358, 3.015, 6.236], [7.473, 3.777, 1.649], [0.1, 6.593, 5.895], [8.807, 10.674, 5.061], [12.045, 12.958, 1.417]]}}, "structure_relaxed_by_dft": {"cubic_cell_side_angstrom": 14.245, "positions_angstrom": {"As": [[8.485, 10.382, 2.696], [11.787, 2.443, 2.898], [2.936, 7.542, 3.891], [9.387, 7.663, 9.35], [4.579, 11.039, 6.811], [8.173, 5.883, 10.603], [5.658, 2.865, 12.82], [2.454, 0.264, 11.306], [8.142, 13.417, 9.647], [14.134, 12.029, 1.426], [9.158, 0.829, 6.45], [7.471, 8.079, 2.723], [0.472, 8.373, 0.415], [12.572, 6.291, 7.417], [12.805, 1.305, 6.412], [5.647, 4.049, 9.212], [3.125, 5.435, 11.713], [3.249, 10.143, 1.779], [2.261, 5.24, 6.337], [3.339, 0.182, 5.484], [1.577, 9.056, 11.185], [1.661, 10.974, 4.765], [6.651, 10.839, 8.188], [11.169, 12.938, 8.437], [5.439, 11.246, 13.764], [13.186, 5.486, 0.539], [6.455, 1.844, 4.473], [11.539, 4.906, 10.331], [2.659, 2.377, 8.228], [13.052, 13.769, 11.913], [7.513, 1.551, 0.861], [13.388, 1.583, 10.499], [10.776, 11.359, 0.115], [8.654, 9.634, 10.649], [11.116, 10.807, 5.449], [5.705, 8.665, 9.087], [0.862, 2.964, 2.172], [2.149, 8.995, 7.782], [9.884, 14.145, 12.958], [3.191, 14.208, 13.71], [9.849, 7.283, 5.409], [9.673, 7.303, 13.979]], "Se": [[7.446, 7.353, 7.951], [0.802, 12.757, 11.027], [0.826, 7.687, 9.335], [11.662, 12.179, 10.713], [3.728, 2.263, 14.158], [9.31, 5.303, 12.693], [3.297, 7.745, 12.364], [11.989, 3.045, 11.812], [2.697, 5.149, 3.944], [10.955, 10.59, 7.849], [13.531, 10.385, 13.979], [13.496, 4.015, 3.681], [10.878, 1.968, 7.698], [13.994, 10.478, 3.342], [13.603, 7.06, 12.952], [6.513, 8.74, 11.332], [11.111, 5.226, 5.804], [10.608, 9.695, 1.871], [4.847, 7.446, 5.409], [8.626, 12.586, 0.116], [10.274, 8.977, 12.336], [9.358, 6.625, 3.138], [3.956, 7.792, 1.732], [5.806, 3.681, 3.048], [9.802, 1.816, 0.181], [1.486, 13.352, 4.385], [8.274, 0.803, 11.428], [1.198, 4.658, 0.494], [1.0, 2.066, 11.972], [4.765, 3.028, 7.206], [9.409, 4.244, 9.335], [11.892, 8.537, 5.128], [5.244, 5.226, 12.853], [7.376, 7.817, 0.329], [13.292, 1.765, 1.118], [5.401, 13.539, 13.042], [5.971, 12.325, 9.944], [5.398, 9.669, 4.961], [13.292, 13.396, 7.431], [7.476, 0.294, 2.966], [13.403, 7.303, 2.13], [5.231, 12.929, 5.497], [2.655, 0.018, 7.783], [11.904, 0.449, 4.364], [5.244, 11.487, 1.931], [13.213, 4.307, 8.66], [7.423, 0.903, 8.137], [3.045, 10.784, 13.67], [4.904, 2.193, 10.612], [3.804, 5.596, 9.371], [0.508, 10.534, 6.866], [8.393, 2.886, 5.45], [2.898, 10.408, 9.673], [1.274, 3.058, 6.34], [7.673, 3.803, 1.653], [0.325, 6.72, 6.075], [8.758, 10.419, 5.139], [11.943, 13.038, 1.448]]}}, "run_times": ["melt and quench on a learned NEP in LAMMPS, and an anneal on PET-MAD-S 1.6, 6 runs (100 atoms): 888 to 1,124 s each on 4 vCPUs (AMD EPYC).", "r²SCAN+rVV10 relaxation in VASP, 6 runs (100 atoms): 421 to 1,411 s each on 16 vCPUs (AMD EPYC, Intel Xeon).", "r²SCAN response to a field in VASP, 3 runs (100 atoms): 1,342 to 3,246 s each on 16 vCPUs (AMD EPYC).", "r²SCAN+rVV10 force constants in VASP, 3 runs (100 atoms): 529 to 800 s each on 16 vCPUs (AMD EPYC).", "r²SCAN+rVV10 elastic constants in VASP, 6 runs (100 atoms): 658 to 984 s each on 16 vCPUs (AMD EPYC, Intel Xeon).", "HSE06 levels in VASP, 4 runs (100 atoms): 150 to 220 s each on 16 vCPUs (AMD EPYC).", "r²SCAN optical spectrum in VASP, 4 runs (100 atoms): 362 to 926 s each on 16 vCPUs (AMD EPYC, Intel Xeon).", "r²SCAN response to a field in VASP, with no result: 5,145 s on 16 vCPUs (AMD EPYC)."]}